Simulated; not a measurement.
{"formula": "C13H14N2O4S2", "space_group": "P2_1", "property": "orbital make-up of the electronic states", "method": {"name": "r²SCAN+rVV10, with Löwdin's projections of the states", "program": "our DFT code", "known_error": "In our tests on 61 crystals, our DFT code and VASP agreed within 0.05 eV on a centre and 1 point on a share nine times in ten, but another choice of orbitals often changes a share by 10 to 60% of itself, and typically moves a centre by 0.1 eV, or by 0.3 for an early metal's d and 0.7 for a metal's p."}, "notes": ["Our DFT code projects the states on free atoms' orbitals, made orthogonal by Löwdin's method, and our own script averages over energy, so counts and shares are approximate.", "A shell's centre is the mean energy of the middle 80% of its filled states, over all its element's atoms, and its marks are the means around their 10% and 90% points. Its count includes its share of the bonds, so a formally empty shell has one too.", "What a shell has below the lowest energy that is counted, as in the 2s bands of N, O and F, is left out, so its count can be short.", "Energies are from the valence-band top, and states are counted down to −12 eV. A shell may have gaps between its marks, so its centre is a mean and needn't be a level. Weight in a distant band can pull a mark far out, and the centre too.", "The shares of the highest filled and the lowest empty state are means over any states that are degenerate with them. Those within 0.3 eV can differ, since a flatter band nearby can outweigh that state.", "The rest of the states lies in shells that aren't named, such as most elements' outer s, or in no orbital, as between the atoms.", "The remaining notes are on the crystal's structure and ground state.", "In a crystal of molecules, the gap in r²SCAN+rVV10 was typically 35 to 45% narrower than by G₀W₀ in our tests."], "values": {"filled_shells": {"C 2p": {"electrons_per_atom": 2.9, "centre_eV": -4.07, "lower_mark_eV": -8.9, "upper_mark_eV": -0.4}, "H 1s": {"electrons_per_atom": 0.6, "centre_eV": -5.55, "lower_mark_eV": -9.4, "upper_mark_eV": -2.4}, "O 2p": {"electrons_per_atom": 4.8, "centre_eV": -3.03, "lower_mark_eV": -6.7, "upper_mark_eV": -1.5}, "N 2p": {"electrons_per_atom": 4.3, "centre_eV": -4.62, "lower_mark_eV": -8.7, "upper_mark_eV": -1.1}, "S 3p": {"electrons_per_atom": 1.5, "centre_eV": -6.94, "lower_mark_eV": -9.4, "upper_mark_eV": -3.9}}, "shares_within_0.3_eV_of_the_valence_band_top_percent": {"C 2p": 82, "N 2p": 8, "O 2p": 6, "H 1s": 2, "the rest": 1}, "shares_within_0.3_eV_of_the_conduction_band_bottom_percent": {"C 2p": 81, "S 3p": 3, "H 1s": 3, "O 2p": 3, "N 2p": 2, "the rest": 8}, "shares_of_the_highest_filled_state_percent": {"C 2p": 86, "N 2p": 7, "O 2p": 4, "H 1s": 3, "the rest": 1}, "shares_of_the_lowest_empty_state_percent": {"C 2p": 81, "H 1s": 3, "S 3p": 3, "O 2p": 3, "N 2p": 1, "the rest": 8}}, "structure": {"cell": {"a": 10.647, "b": 5, "c": 12.613, "beta": 91.15}, "sites": [["C", "2a", 0.0144, 0, 0.3488], ["C", "2a", 0.0262, 0.7213, 0.7096], ["C", "2a", 0.0729, 0.3589, 0.5917], ["C", "2a", 0.1145, 0.783, 0.1519], ["C", "2a", 0.1474, 0.6388, 0.0627], ["C", "2a", 0.1493, 0.9131, 0.3455], ["C", "2a", 0.1509, 0.8014, 0.7097], ["C", "2a", 0.1826, 0.757, 0.2471], ["C", "2a", 0.1979, 0.4376, 0.5897], ["C", "2a", 0.2356, 0.6595, 0.649], ["C", "2a", 0.2493, 0.465, 0.0689], ["C", "2a", 0.2843, 0.5806, 0.2514], ["C", "2a", 0.3181, 0.4342, 0.163], ["H", "2a", 0.0404, 0.3327, 0.2439], ["H", "2a", 0.0327, 0.9107, 0.1473], ["H", "2a", 0.0424, 0.1854, 0.5467], ["H", "2a", 0.0942, 0.6612, -0.011], ["H", "2a", 0.1735, 0.7929, 0.4154], ["H", "2a", 0.1816, 0.9727, 0.7559], ["H", "2a", 0.2105, 0.0899, 0.3491], ["H", "2a", 0.2652, 0.3251, 0.544], ["H", "2a", 0.3374, 0.5553, 0.3252], ["H", "2a", 0.3661, 0.6814, 0.8833], ["H", "2a", 0.3965, 0.2972, 0.1683], ["H", "2a", 0.4641, 0.4026, 0.7239], ["H", "2a", 0.4819, 0.5025, 0.94], ["H", "2a", 0.5023, 0.4219, 0.5923], ["O", "2a", 0.1894, 0.2813, 0.8828], ["O", "2a", 0.3644, 0.0597, 0.9832], ["O", "2a", 0.409, 0.9517, 0.7349], ["O", "2a", 0.415, 0.8804, 0.5409], ["N", "2a", 0.3998, 0.4929, 0.8963], ["N", "2a", 0.4854, 0.5216, 0.6611], ["S", "2a", 0.297, 0.3003, 0.953], ["S", "2a", 0.3922, 0.7744, 0.6455]], "relaxed_in": "r²SCAN+rVV10", "starting_structure": "a measured one from the Crystallography Open Database"}, "ground_state": {"method": "r²SCAN+rVV10", "program": "our DFT code", "energy_above_hull_meV_per_atom": 219, "magnetic_order": "none"}, "run_times": {"this_property": ["Our DFT code, r²SCAN+rVV10 single point with density of states (70 atoms, 45 k-points, 330-point k-mesh for the density of states): 8.4 min on 16 vCPUs (Intel Xeon)."]}}